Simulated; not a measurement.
{"formula": "Ag4MnGe2S7", "space_group": "Cc", "property": "relaxed structure and formation energy", "method": {"name": "r²SCAN", "program": "dft", "known_error": "On compounds other than oxides and halides in our tests, it missed measured formation enthalpies by 0.06 eV per atom and volumes by 1.6% on average. Its competing phases and elements may have used any of our builds. Put on one zero, their energies agreed within 0.13 meV per atom in nine of ten, but about one magnetic run in fifty ended in another state."}, "notes": ["A learned potential took the relaxation's first steps, and DFT finished it. No distortion of lower symmetry was looked for, except any that an order of spins or orbitals brings, so the crystal may be unstable against one.", "The hull is built from a list of measured and predicted phases of these elements, in the same method. Most of those were relaxed by a learned potential and then loosely by DFT, which in a few left the potential's cell as it was.", "In our tests the cohesive energies of 22 transition metals missed by 0.4 eV per atom on average, and a compound carries its elements' errors in proportion.", "A label such as Ag1 counts that element's sites, in the structure's order.", "Our list of phases has no other structure of this formula, so none was compared.", "Its gap is called direct or indirect in the zone of the magnetic cell, which is twice as large as the crystal's primitive cell and folds its bands.", "r²SCAN can choose the wrong magnetic order, or give one to a crystal that really has none."], "caution": "Some of these results are doubtful; see the notes after them.", "values": {"formation_energy_eV_per_atom": -0.425, "energy_above_hull_meV_per_atom": 1, "cohesive_energy_eV_per_atom": 3.51, "band_gap_eV": 1.41, "gap_is_direct": true, "least_direct_gap_eV": 1.41, "density_g_per_cm3": 4.59, "volume_Å3_per_atom": 22.12, "magnetic_order": "antiferromagnetic", "kind_of_order_is_decided_in_this_method": true, "net_moment_μB_per_formula_unit": 0.0, "dimensions_of_bonding": 3, "is_polar": true, "nearest_neighbours_Å": {"Ge–S": 2.19, "Mn–S": 2.39, "Ag–S": 2.5}, "neighbours": {"Ag1 and Ag4": "4 S at 2.52 to 2.66 Å [AgS₄ tetrahedron, angles 100 to 120°]", "Ag2 and Ag3": "4 S at 2.50 to 2.68 Å [AgS₄ tetrahedron, angles 93 to 121°]", "Mn": "4 S at 2.39 to 2.45 Å [MnS₄ tetrahedron, angles 99 to 115°]", "Ge1 and Ge2": "4 S at 2.19 to 2.33 Å [GeS₄ tetrahedron, angles 103 to 116°]", "S1, S5, S6 and S7": "1 Ge at 2.21 to 2.24 Å, 1 Mn at 2.39 to 2.45 Å and 2 Ag at 2.50 to 2.66 Å", "S2 and S3": "1 Ge at 2.19 Å and 3 Ag at 2.50 to 2.57 Å", "S4": "2 Ge at 2.31 and 2.33 Å and 2 Ag at 2.55 and 2.68 Å"}, "shortest_distances_of_other_pairs_Å": {"Ag–Ag": 3.57, "Ag–Mn": 3.66, "Ag–Ge": 3.71, "Mn–Ge": 3.86, "Ge–Ge": 3.87}, "lowest_mixture_of_other_formulas": [{"formula": "Ag2MnGeS4", "space_group": "Pna2_1", "share_of_atoms": 0.571, "formation_energy_eV_per_atom": -0.521, "structure_is_by_analogy": true}, {"formula": "Ag2GeS3", "space_group": "Cc", "share_of_atoms": 0.429, "formation_energy_eV_per_atom": -0.301, "structure_is_from": "our own calculations"}], "energy_above_that_mixture_meV_per_atom": 1}, "structure": {"cell": {"a": 17.499, "b": 6.776, "c": 10.463, "beta": 93.29}, "sites": [["Ag", "4a", 0, 0.1222, 0], ["Ag", "4a", 0.0596, 0.3164, 0.3444], ["Ag", "4a", 0.2143, 0.3017, 0.0687], ["Ag", "4a", 0.2771, 0.1676, 0.4489], ["Mn", "4a", 0.4307, 0.1805, 0.1574], ["Ge", "4a", 0.1408, 0.1731, 0.7396], ["Ge", "4a", 0.3533, 0.3265, 0.7943], ["S", "4a", 0.0495, 0.2073, 0.582], ["S", "4a", 0.1042, 0.3332, 0.9072], ["S", "4a", 0.1745, 0.135, 0.2705], ["S", "4a", 0.245, 0.3348, 0.6575], ["S", "4a", 0.3353, 0.1785, 0.9788], ["S", "4a", 0.3846, 0.3615, 0.3368], ["S", "4a", 0.4443, 0.1753, 0.6916]], "relaxed_in": "r²SCAN", "before_relaxation": {"source": "a guess, made by putting other elements into another crystal's structure, and relaxing or resizing it with learned potentials", "space_group": "Cc", "cell": {"a": 17.476, "b": 6.807, "c": 10.438, "beta": 93.37}, "sites": [["Ag", "4a", 0, 0.1221, 0], ["Ag", "4a", 0.0619, 0.3207, 0.3384], ["Ag", "4a", 0.215, 0.3093, 0.0664], ["Ag", "4a", 0.2782, 0.1705, 0.4436], ["Mn", "4a", 0.4322, 0.1834, 0.152], ["Ge", "4a", 0.1419, 0.1726, 0.7351], ["Ge", "4a", 0.3546, 0.3253, 0.7907], ["S", "4a", 0.051, 0.2062, 0.5758], ["S", "4a", 0.1048, 0.3311, 0.9029], ["S", "4a", 0.1756, 0.1344, 0.2657], ["S", "4a", 0.2466, 0.3328, 0.6532], ["S", "4a", 0.3352, 0.1776, 0.9748], ["S", "4a", 0.3862, 0.364, 0.332], ["S", "4a", 0.4452, 0.1717, 0.6886]]}}, "notes_on_the_results": {"notes": ["Through its 4 S, each Ag shares corners with 5 to 6 Ag (Ag–S–Ag 88 to 118°), 1 to 3 Mn and 4 to 5 Ge. Through its 4 S, Mn shares corners with 8 Ag and 4 Ge. Through its 4 S, Ge1 shares corners with 10 Ag, 1 Mn and 1 Ge (Ge–S–Ge 113°). Through its 4 S, Ge2 shares corners with 8 Ag, 3 Mn and 1 Ge (Ge–S–Ge 113°).", "The formation energy is relative to fcc Ag, antiferromagnetic δ-Mn (lower in r²SCAN than its usual form), diamond Ge and orthorhombic S₈.", "The relaxed crystal is itself among the listed phases, one built by analogy with a form of Li₄MnGe₂S₇.", "Without a U, the gap in r²SCAN of a compound with moments on an open d shell can be several times too narrow."]}, "run_times": {"relaxation_and_ground_state": ["The learned potential PET-OMat, first guess at the structure, which DFT may not use (28 atoms): 11 s on 4 vCPUs (AMD EPYC).", "r²SCAN single point, 13 runs (spin-polarised): from 21 s (28 atoms, 24 k-points, light settings) to 92 s (56 atoms, 40 k-points) on 16 vCPUs (AMD EPYC), summing to 9.3 min.", "r²SCAN relaxation (28 atoms, 24 k-points, spin-polarised, 6 steps): 56 s on 16 vCPUs (AMD EPYC).", "r²SCAN single point with band energies, 2 runs (56 atoms, 40 k-points, spin-polarised): 2.9 min (bands at 7 k-points) and 5.5 min (bands at 48 k-points) on 16 vCPUs (AMD EPYC).", "Together these used 5.0 vCPU-hours."]}}